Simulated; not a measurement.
{"series": "Core levels after a step on hydroxylated β-Ga₂O₃(010), with 5.8 terminal OH and 5.8 bridging OH per nm²: H₂O replaces one Et of grafted GaEt₃", "what_changes": "the number of ligands lost to the surface before", "about": "These values are gathered from the members' own records, and the series may have further members that aren't given here. A pair of members is compared in the methods that have both. The methods disagree on it if two put it in opposite orders, each by more than any stated margin, and it's otherwise too close to tell if one is within that margin. Signs are counted likewise. A percentage is null where the mean size is within the margin. Agreement between methods doesn't show that they're right.", "quantities": [{"quantity": "Ga 2p3/2 binding energy from the clean face's vacuum level, in eV", "methods_and_checks": ["Plane-wave PAW DFT in VASP 6.6.1, as the difference of total energies with and without a core hole, corrected on a surface for the hole's periodic images. Each functional takes the same structure, which r²SCAN+rVV10 in our DFT code relaxed, mostly from a learned potential's proposal. Each element's binding energies are tied to one measured line, so the functionals' agreement on their size shows little, and it's their changes between members that test them. The runs have a frozen core, and on our test molecules r²SCAN's 2p shifts of Al, Si, P and S were on average 6 to 7% larger than all-electron PySCF's, by up to 0.6 eV, and some metals' were off by as large a share or more. A small shift whose initial- and final-state parts nearly cancel can be off by a larger one. A member with unlike atoms of an element gives the sort that its note names. Unless the quantity names an element, that atom can be of another element from one member to the next, as the one that binds comes first. Outside metals each face has its own zero, its vacuum level, so a change of binding energy between faces includes that of their potentials, and spectra wouldn't show it as it stands. Members can differ in their site and coverage, and their own records have the known errors."], "members": [{"member": "1", "note": "2p3/2 of Ga in C2H6GaO, bonded to O and C, and to 2 O of the surface; its sort is unchecked against measurements", "r²SCAN": 1122.85, "HSE06": 1122.96, "PBEsol": 1122.63}, {"member": "2", "note": "2p3/2 of Ga in GaHO, bonded to O, and to 4 O of the surface; its sort is unchecked against measurements", "r²SCAN": 1122.44, "HSE06": 1122.61, "PBEsol": 1122.2}], "agreement": {"margin": 0.1, "all methods": {"on_each_member's_sign": {"agree": 2, "disagree": 0}, "on_each_pair's_order": {"agree": 1, "disagree": 0}}, "HSE06 against r²SCAN": {"on_each_member's_sign": {"agree": 2, "disagree": 0}, "on_each_pair's_order": {"agree": 1, "disagree": 0}, "mean_difference": 0.14, "mean_absolute_difference_as_percent_of_the_mean_size": 0.0, "mean_absolute_difference_in_changes_between_members_as_percent_of_their_mean_size": 14.6}, "PBEsol against r²SCAN": {"on_each_member's_sign": {"agree": 2, "disagree": 0}, "on_each_pair's_order": {"agree": 1, "disagree": 0}, "mean_difference": -0.23, "mean_absolute_difference_as_percent_of_the_mean_size": 0.0, "mean_absolute_difference_in_changes_between_members_as_percent_of_their_mean_size": 4.9}}}, {"quantity": "O 1s binding energy from the clean face's vacuum level, in eV", "methods_and_checks": ["Plane-wave PAW DFT in VASP 6.6.1, as the difference of total energies with and without a core hole, corrected on a surface for the hole's periodic images. Each functional takes the same structure, which r²SCAN+rVV10 in our DFT code relaxed, mostly from a learned potential's proposal. Each element's binding energies are tied to one measured line, so the functionals' agreement on their size shows little, and it's their changes between members that test them. The runs have a frozen core, and on our test molecules r²SCAN's 2p shifts of Al, Si, P and S were on average 6 to 7% larger than all-electron PySCF's, by up to 0.6 eV, and some metals' were off by as large a share or more. A small shift whose initial- and final-state parts nearly cancel can be off by a larger one. A member with unlike atoms of an element gives the sort that its note names. Unless the quantity names an element, that atom can be of another element from one member to the next, as the one that binds comes first. Outside metals each face has its own zero, its vacuum level, so a change of binding energy between faces includes that of their potentials, and spectra wouldn't show it as it stands. Members can differ in their site and coverage, and their own records have the known errors."], "members": [{"member": "1", "note": "1s of O in C2H6GaO, bonded to H and Ga, and to Ga of the surface; its sort is unchecked against measurements", "r²SCAN": 537.25, "HSE06": 537.24, "PBEsol": 537.21}, {"member": "2", "note": "1s of O in GaHO, bonded to H and Ga; its sort is unchecked against measurements", "r²SCAN": 536.13, "HSE06": 536.14, "PBEsol": 536.14}], "agreement": {"margin": 0.1, "all methods": {"on_each_member's_sign": {"agree": 2, "disagree": 0}, "on_each_pair's_order": {"agree": 1, "disagree": 0}}, "HSE06 against r²SCAN": {"on_each_member's_sign": {"agree": 2, "disagree": 0}, "on_each_pair's_order": {"agree": 1, "disagree": 0}, "mean_difference": 0.0, "mean_absolute_difference_as_percent_of_the_mean_size": 0.0, "mean_absolute_difference_in_changes_between_members_as_percent_of_their_mean_size": 1.8}, "PBEsol against r²SCAN": {"on_each_member's_sign": {"agree": 2, "disagree": 0}, "on_each_pair's_order": {"agree": 1, "disagree": 0}, "mean_difference": -0.015, "mean_absolute_difference_as_percent_of_the_mean_size": 0.0, "mean_absolute_difference_in_changes_between_members_as_percent_of_their_mean_size": 4.5}}}, {"quantity": "shift from the substrate's own line, of a surface atom that the species has changed, in eV", "methods_and_checks": ["Plane-wave PAW DFT in VASP 6.6.1, as the difference of total energies with and without a core hole, corrected on a surface for the hole's periodic images. Each functional takes the same structure, which r²SCAN+rVV10 in our DFT code relaxed, mostly from a learned potential's proposal. Each element's binding energies are tied to one measured line, so the functionals' agreement on their size shows little, and it's their changes between members that test them. The runs have a frozen core, and on our test molecules r²SCAN's 2p shifts of Al, Si, P and S were on average 6 to 7% larger than all-electron PySCF's, by up to 0.6 eV, and some metals' were off by as large a share or more. A small shift whose initial- and final-state parts nearly cancel can be off by a larger one. A member with unlike atoms of an element gives the sort that its note names. Unless the quantity names an element, that atom can be of another element from one member to the next, as the one that binds comes first. Outside metals each face has its own zero, its vacuum level, so a change of binding energy between faces includes that of their potentials, and spectra wouldn't show it as it stands. Members can differ in their site and coverage, and their own records have the known errors."], "members": [{"member": "1", "note": "1s of surface O bonded to 2 Ga, and to Ga of the species; its sort is unchecked against measurements", "r²SCAN": 0.31, "HSE06": 0.3, "PBEsol": 0.32}, {"member": "2", "note": "1s of surface O bonded to 2 Ga, and to Ga of the species; its sort is unchecked against measurements", "r²SCAN": -0.04, "HSE06": -0.02, "PBEsol": -0.03}], "agreement": {"margin": 0.1, "all methods": {"on_each_member's_sign": {"agree": 1, "disagree": 0, "too_close_to_tell": 1}, "on_each_pair's_order": {"agree": 1, "disagree": 0}}, "HSE06 against r²SCAN": {"on_each_member's_sign": {"agree": 1, "disagree": 0, "too_close_to_tell": 1}, "on_each_pair's_order": {"agree": 1, "disagree": 0}, "mean_difference": 0.005, "mean_absolute_difference_as_percent_of_the_mean_size": 8.6, "mean_absolute_difference_in_changes_between_members_as_percent_of_their_mean_size": 8.6}, "PBEsol against r²SCAN": {"on_each_member's_sign": {"agree": 1, "disagree": 0, "too_close_to_tell": 1}, "on_each_pair's_order": {"agree": 1, "disagree": 0}, "mean_difference": 0.01, "mean_absolute_difference_as_percent_of_the_mean_size": 5.7, "mean_absolute_difference_in_changes_between_members_as_percent_of_their_mean_size": 0.0}}}]}